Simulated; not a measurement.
{"formula": "Sc2MnCu3", "space_group": "P6_3/mmc", "property": "relaxed structure and formation energy", "method": {"name": "r²SCAN", "program": "dft", "known_error": "On magnetic metals in our tests, it missed measured formation enthalpies by 0.08 eV per atom and volumes by 2% on average. Its competing phases and elements may have used any of our builds. Put on one zero, their energies agreed within 0.13 meV per atom in nine of ten, but about one magnetic run in fifty ended in another state."}, "notes": ["A learned potential took the relaxation's first steps, and DFT finished it. No distortion of lower symmetry was looked for, except any that an order of spins or orbitals brings, so the crystal may be unstable against one.", "The hull is built from a list of measured and predicted phases of these elements, in the same method. Most of those were relaxed by a learned potential and then loosely by DFT, which in a few left the potential's cell as it was.", "In our tests the cohesive energies of 22 transition metals missed by 0.4 eV per atom on average, and a compound carries its elements' errors in proportion.", "The states at the Fermi level are averaged over about 0.1 eV.", "The formation energy is relative to hcp Sc (ferromagnetic in r²SCAN, unlike the real metal; the moments lower that metal by about 40 meV per Sc atom), antiferromagnetic δ-Mn (lower in r²SCAN than its usual form) and fcc Cu.", "Our list of phases has no other structure of this formula, so none was compared.", "r²SCAN can give a metal moments that are too large, or that the real one lacks, and can choose the wrong order."], "caution": "Some of these results are doubtful; see the notes after them.", "values": {"formation_energy_eV_per_atom": -0.194, "energy_above_hull_meV_per_atom": 40, "cohesive_energy_eV_per_atom": 4.02, "band_gap_eV": 0.0, "states_at_fermi_level_per_eV_per_atom": 0.68, "unenhanced_sommerfeld_coefficient_mJ_per_K2_per_mol_of_atoms": 1.6, "density_g_per_cm3": 6.02, "volume_Å3_per_atom": 15.42, "magnetic_order": "antiferromagnetic", "kind_of_order_is_decided_in_this_method": false, "net_moment_μB_per_formula_unit": 0.0, "dimensions_of_bonding": 3, "is_polar": false, "nearest_neighbours_Å": {"Cu–Cu": 2.5, "Mn–Cu": 2.54, "Sc–Cu": 2.92}, "neighbours": {"Sc": "9 Cu (3 at 2.92 and 6 at 2.99 Å), 3 Mn at 2.99 Å and 4 Sc (3 at 3.10 and 1 at 3.13 Å)", "Mn": "6 Cu at 2.54 Å and 6 Sc at 2.99 Å [icosahedron]", "Cu": "4 Cu (2 at 2.50 and 2 at 2.60 Å), 2 Mn at 2.54 Å and 6 Sc (2 at 2.92 and 4 at 2.99 Å) [icosahedron]"}, "lowest_mixture_of_other_formulas": [{"formula": "ScCu2", "space_group": "I4/mmm", "share_of_atoms": 0.5, "formation_energy_eV_per_atom": -0.245, "structure_is_from": "the Materials Project"}, {"formula": "ScMnCu", "space_group": "P4_122", "share_of_atoms": 0.5, "formation_energy_eV_per_atom": -0.222, "structure_is_from": "our own calculations"}], "energy_above_that_mixture_meV_per_atom": 40}, "structure": {"cell": {"a": 5.102, "c": 8.208}, "sites": [["Sc", "4f", "1/3", "2/3", 0.0595], ["Mn", "2a", 0, 0, 0], ["Cu", "6h", 0.8302, 0.6604, 0.25]], "relaxed_in": "r²SCAN", "before_relaxation": {"source": "a calculated one from the Alexandria database", "space_group": "P6_3/mmc", "cell": {"a": 5.092, "c": 8.273}, "sites": [["Sc", "4f", "1/3", "2/3", 0.0591], ["Mn", "2a", 0, 0, 0], ["Cu", "6h", 0.8315, 0.663, 0.25]]}}, "notes_on_the_results": {"notes": ["The magnetic order is undecided, since the lowest states are too close to rank with confidence."]}, "run_times": {"relaxation_and_ground_state": ["The learned potential PET-OMat, first guess at the structure, which DFT may not use (12 atoms): 7 s on 4 vCPUs (Intel Xeon).", "r²SCAN single point, 3 runs (12 atoms, spin-polarised): from 12 s (75 k-points) to 20 s (384 k-points, light settings) on 4 vCPUs (Intel Xeon), summing to 48 s.", "r²SCAN single point, 9 runs (spin-polarised): from 8 s (12 atoms, 320 k-points, light settings) to 63 s (24 atoms, 300 k-points) on 16 vCPUs (Intel Xeon), summing to 4.7 min.", "r²SCAN relaxation, 2 runs (spin-polarised): 21 s (12 atoms, 320 k-points, 6 steps) and 2.9 min (24 atoms, 300 k-points, 4 steps) on 16 vCPUs.", "r²SCAN single point with band energies (24 atoms, 300 k-points, bands at 137 k-points, spin-polarised): 95 s on 16 vCPUs (Intel Xeon).", "Together these used 2.6 vCPU-hours."]}}